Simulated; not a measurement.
{"formula": "Pd2HfGa", "space_group": "Fm-3m", "property": "relaxed structure and ground state", "method": {"name": "r²SCAN", "program": "ABINIT 10.8.3", "in_general": "The crystal is relaxed with density functional theory in ABINIT, a plane-wave PAW code, using r²SCAN, a meta-GGA functional, with spin. DFT starts from a learned potential's guess (PET-MAD or PET-OMat) where that lies near the starting structure, and from the starting structure too where the guess goes far. A few collinear magnetic orders are tried wherever a moment survives, and the relaxation keeps the starting symmetry unless such an order lowers it. All this is at 0 K, for perfectly ordered crystals, without zero-point energy, spin–orbit coupling, a Hubbard U or long-range dispersion forces. ABINIT's PAW files are the JTH set, which was made with PBE."}, "values": {"volume_Å3_per_atom": 16.22, "density_g_per_cm3": 11.8, "formation_energy_eV_per_atom": -0.745, "band_gap_eV": 0.0, "magnetic_order": "none"}, "structure": {"cell": {"a": 6.378}, "sites": [["Pd", "8c", 0.25, 0.25, 0.25], ["Hf", "4a", 0, 0, 0], ["Ga", "4b", 0.5, 0.5, 0.5]], "relaxed_in": "r²SCAN", "starting_structure": "a calculated one from the Alexandria database", "before_relaxation": {"space_group": "Fm-3m", "cell": {"a": 6.421}, "sites": [["Pd", "8c", 0.25, 0.25, 0.25], ["Hf", "4a", 0, 0, 0], ["Ga", "4b", 0.5, 0.5, 0.5]]}}, "notes_on_the_results": {"notes": ["Relaxed Pd₂HfGa: space group Fm-3m, 4 atoms in the primitive cell, 16.22 Å³ per atom, 11.80 g/cm³", "Neighbours: Pd has 4 Hf at 2.76 Å, 4 Ga at 2.76 Å and 6 Pd at 3.19 Å. Hf has 8 Pd at 2.76 Å and 6 Ga at 3.19 Å. Ga has 8 Pd at 2.76 Å and 6 Hf at 3.19 Å.", "Formation energy: −0.745 eV per atom, from fcc Pd (space group Fm-3m, ferromagnetic in r²SCAN, unlike the real metal; the moments lower it by about 10 meV per atom), hcp Hf (space group P6_3/mmc) and α-Ga (space group Cmce).", "Magnetism: no moments. No lower state came from starting with parallel spins.", "Band gap (r²SCAN): none, so it is a metal. The density of states at the Fermi level, averaged over about 0.1 eV, is 0.53 per eV per atom."]}, "run_times": {"this_calculation": ["The learned potential PET-MAD, first guess at the structure, which DFT may not use (4 atoms): 13 s on 4 vCPUs (Intel Xeon).", "ABINIT, r²SCAN single point, 3 runs (4 atoms, light settings): from 35 s (7×7×7 k-mesh) to 66 s (7×7×7 k-mesh, spin-polarised) on 16 vCPUs (Intel Xeon), summing to 2.4 min.", "The learned potential PET-OMat, finite-difference Hessian to precondition DFT's relaxation, 2 runs (4 atoms): 8 s each on 4 vCPUs (Intel Xeon).", "ABINIT, r²SCAN relaxation, 2 runs (4 atoms, 2 steps): 62 s (7×7×7 k-mesh) and 1.9 min (12×12×12 k-mesh) on 16 vCPUs (Intel Xeon).", "ABINIT, r²SCAN single point with band energies (4 atoms, 9×9×9 k-mesh, bands at 72 k-points): 79 s on 16 vCPUs (Intel Xeon).", "Together these used 1.8 vCPU-hours."]}}